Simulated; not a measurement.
{"formula": "CaNi3As2", "space_group": "C2/m", "property": "plasma frequency and Fermi velocity", "method": {"name": "r²SCAN", "program": "The DFT code and BoltzTraP2 26.3.1", "known_error": "In our tests on 28 metals, its plasma frequencies missed the measured ones by 13% in the median and were mostly too high, most of all in the magnets Fe and FeSn, at 1.7 and 2.6 times the measured."}, "notes": ["BoltzTraP2 interpolated the bands from 2576 irreducible k-points. The sums over the Fermi surface are at 300 K, without spin–orbit coupling. The plasma frequency is Drude's, unscreened. All electrons are taken to have one mean free path λ, which isn't calculated. Correlations that make electrons heavier are left out."], "caution": "The crystal's structure or ground state is in some doubt; see the notes after the results.", "structure": {"cell": {"a": 14.739, "b": 3.812, "c": 7.196, "beta": 114.06}, "sites": [["Ca", "4i", 0.15, 0, 0.064], ["Ni", "4i", 0.0463, 0, 0.3862], ["Ni", "4i", 0.3144, 0, 0.5556], ["Ni", "4i", 0.4102, 0, 0.3422], ["As", "4i", 0.1913, 0, 0.6818], ["As", "4i", 0.4774, 0, 0.803]], "relaxed_in": "r²SCAN", "starting_structure": "a calculated one from the Alexandria database"}, "values": {"plasma_frequency_eV": 2.87, "rms_fermi_velocity_1e5_m_per_s": 2.77, "resistivity_times_mean_free_path_1e-16_ohm_m2": 18.0, "lowest_plasma_frequency_eV": 2.41, "highest_plasma_frequency_eV": 3.38, "resistivity_times_mean_free_path_along_best_axis_1e-16_ohm_m2": 14.0, "resistivity_times_mean_free_path_along_worst_axis_1e-16_ohm_m2": 22.8}, "ground_state": {"method": "r²SCAN", "program": "dft", "energy_above_hull_meV_per_atom": 41, "magnetic_order": "none"}, "notes_on_the_results": {"notes": ["The plasma frequency is 3.38 eV along b, 2.74 at 16° from the normal to the ab plane and 2.41 at 16° from a, with a root mean square of 2.87. On their own k-mesh, these sums have 0.63 states per eV and atom at the Fermi level.", "The resistivity times λ is 14.0 × 10⁻¹⁶ Ω m² along b, 19.6 at 14° from the normal to the ab plane and 22.8 at 14° from a, with a harmonic mean of 18.0.", "The remaining notes are on the crystal's structure and ground state.", "The crystal lies 41 meV per atom above another structure of this formula, one from Alexandria in space group C2/m too but with its atoms arranged differently."]}, "run_times": {"this_property": ["r²SCAN single point with band energies, 9 runs (12 atoms, 240 k-points): from 18 s (bands at 121 k-points) to 57 s (bands at 858 k-points) on 16 vCPUs, summing to 5.4 min.", "BoltzTraP2, band interpolation and Boltzmann transport, 4 runs (12 atoms, 8 bands): from 4 s (121 irreducible k-points) to 37 s (2,576 irreducible k-points) on 4 vCPUs (AMD EPYC), summing to 53 s.", "Together these used 90 vCPU-minutes."]}}